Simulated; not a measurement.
{"formula": "Ag2Ga2TeS3", "space_group": "C2", "property": "electric field gradients and quadrupole couplings", "method": {"name": "r²SCAN", "program": "dft", "known_error": "In our tests on 74 crystals, 83 quadrupole couplings of various elements lay typically 10% from the measured ones, and within 25% four times in five, though small ones can be far off."}, "notes": ["The gradients are for atoms at rest. Vzz is the tensor's principal value of largest size. A coupling is the size of eQVzz/h, for the isotope's tabulated quadrupole moment Q (Stone, IAEA, INDC(NDS)-0833, 2021). A site's number counts its element's sites in the structure's order.", "Spin–orbit coupling is left out, which can move the gradients at and beside Te. In our tests it moved some heavy elements' by next to nothing, and Bi's in Bi₂Se₃ by over half.", "The remaining notes are on the crystal's structure and ground state.", "r²SCAN puts Cu's and Ag's filled d levels too high, so such a compound's gap is typically 0.6 to 1.1 eV too narrow, and can close."], "caution": "Some of these results are doubtful; see the notes after them.", "values": {"sites": {"Ag": {"Vzz_1e21_V_per_m2": 5.04, "asymmetry": 0.44}, "Ga": {"Vzz_1e21_V_per_m2": 0.47, "asymmetry": 0.74, "Vzz_axis": "at 75° to its shortest bond (to S)", "isotope": "69Ga", "quadrupole_coupling_size_MHz": 1.95, "highest_NQR_line_MHz": 1.06}, "Te": {"Vzz_1e21_V_per_m2": -29.0, "asymmetry": 0.81}, "S1": {"Vzz_1e21_V_per_m2": 7.54, "asymmetry": 0.68, "isotope": "33S", "quadrupole_coupling_size_MHz": 12.7, "highest_NQR_line_MHz": 6.8}, "S2": {"Vzz_1e21_V_per_m2": -9.53, "asymmetry": 0.65, "isotope": "33S", "quadrupole_coupling_size_MHz": 16.0, "highest_NQR_line_MHz": 8.54}}}, "structure": {"cell": {"a": 12.137, "b": 5.794, "c": 6.043, "beta": 117.6}, "sites": [["Ag", "4c", 0.1429, 0, 0.8713], ["Ga", "4c", 0.1291, 0.458, 0.3925], ["Te", "2a", 0, 0.7061, 0], ["S", "2b", 0, 0.2491, 0.5], ["S", "4c", 0.2499, 0.7134, 0.704]], "relaxed_in": "r²SCAN", "starting_structure": "a calculated one, made by putting other elements into a structure from the Materials Project or the Crystallography Open Database and relaxing it with the learned potential PET-OMat"}, "ground_state": {"method": "r²SCAN", "program": "dft", "energy_above_hull_meV_per_atom": 25, "magnetic_order": "none"}, "notes_on_the_results": {"notes": ["By Löwdin's projections, Ga's p orbital along the axis of Vzz holds 0.61 electrons, and the two across it 0.56 each on average. These counts move charge from anions to cations, so they compare only between sites with like neighbours, and to about 0.03 electron. So small an imbalance says little about the gradient.", "Where the asymmetry is near 1, Vzz's sign and axis say little."]}, "run_times": {"this_property": ["r²SCAN single point with electric field gradients (8 atoms, 200 k-points): 23 s on 4 vCPUs (Intel Xeon).", "r²SCAN single point (8 atoms, 200 k-points): 23 s on 4 vCPUs (Intel Xeon).", "Together these used 3.1 vCPU-minutes."]}}